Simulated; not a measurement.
{"formula": "V11CrB8", "space_group": "P2/m", "property": "magnetic ground state among collinear orders", "method": {"name": "r²SCAN", "program": "dft", "known_error": "On metals of V to Ni other than oxides and halides in our tests, it told rightly whether a magnet has a net moment or is an antiferromagnet in 82 of 96, made strong magnets' net moments 14% too large on average, and gave moments to 13 of 22 that have no magnetic order. Its competing phases and elements may have used any of our builds. Put on one zero, their energies agreed within 0.13 meV per atom in nine of ten, but about one magnetic run in fifty ended in another state."}, "notes": ["r²SCAN puts the magnetic metals Cr, Fe and Co too low in energy beside many of their compounds, so one that has been made can seem unstable, most of all where that element is among its competing phases."], "structure": {"cell": {"a": 5.681, "b": 2.999, "c": 11.361, "beta": 89.99}, "sites": [["V", "1a", 0, 0, 0], ["V", "2m", 0.5, 0, 0.2506], ["V", "2n", 0.1765, 0.5, 0.3413], ["V", "2n", 0.1788, 0.5, 0.8382], ["V", "2n", 0.3196, 0.5, 0.588], ["V", "2n", 0.3213, 0.5, 0.0895], ["Cr", "1c", 0, 0, 0.5], ["B", "2m", 0.1111, 0, 0.1954], ["B", "2m", 0.1109, 0, 0.6928], ["B", "2m", 0.3878, 0, 0.4446], ["B", "2m", 0.389, 0, 0.9443]], "relaxed_in": "r²SCAN", "starting_structure": "a guess, made by putting other elements into another crystal's structure, and relaxing or resizing it with learned potentials"}, "values": {"magnetic_order": "none", "kind_of_order_is_decided_in_this_method": true, "net_moment_μB_per_formula_unit": 0.0}, "ground_state": {"method": "r²SCAN", "program": "dft", "energy_above_hull_meV_per_atom": 3}, "notes_on_the_results": {"notes": ["No lower state came from starting with parallel or opposed spins."]}}